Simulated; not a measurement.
{"formula": "Ba2PdBi2", "space_group": "C2/m", "property": "Bader charges", "method": {"name": "r²SCAN+rVV10, with Bader's analysis of the density", "program": "our DFT code", "known_error": "In our tests on over 100 crystals, our DFT code's and VASP's mean charges of an element differed by 0.01 e in the median, and by about 0.3 e at most, in perchlorates, where our DFT code's match a calculation with all the electrons."}, "notes": ["Sites are numbered by element in the order of the structure's list, and are given only where an element's atoms differ by 0.05 e or more.", "A Bader charge is not an oxidation state: in a salt it's usually smaller, and in an alloy it also counts how the atoms share the space.", "Our own script averages the atoms' charges, and gives any maximum of the density on a bond between two like atoms of a non-metal or metalloid to those atoms.", "Electrons between the atoms, as in an electride, count as an atom's unless the density has a maximum there.", "The values leave out spin–orbit coupling."], "structure": {"cell": {"a": 12.256, "b": 5.028, "c": 12.381, "beta": 118.72}, "sites": [["Ba", "4i", 0.0084, 0, 0.3389], ["Ba", "4i", 0.1892, 0, 0.1194], ["Pd", "4i", 0.2746, 0, 0.6485], ["Bi", "4i", 0.3409, 0, 0.4463], ["Bi", "4i", 0.4923, 0, 0.1271]], "relaxed_in": "r²SCAN+rVV10", "starting_structure": "a calculated one from the Alexandria database"}, "values": {"mean_charges_e": {"Ba": 1.21, "Pd": -0.75, "Bi": -0.83}, "charges_of_unlike_sites_e": {"Bi1": -0.54, "Bi2": -1.12}, "mean_basin_volumes_Å3": {"Ba": 30.0, "Pd": 26.8, "Bi": 40.2}}, "ground_state": {"method": "r²SCAN+rVV10", "program": "our DFT code", "energy_above_hull_meV_per_atom": 57, "magnetic_order": "none"}, "run_times": {"this_property": ["Our DFT code, r²SCAN+rVV10 single point with Bader charges (10 atoms, 288 k-points): 23 s on 16 vCPUs (AMD EPYC)."]}}